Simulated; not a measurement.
{"formula": "LaBi3O4Cl4", "space_group": "Amm2", "property": "band gap", "method": {"name": "HSE06, without phonons or spin–orbit coupling, but for the values that name the coupling", "program": "dft", "known_error": "In our tests on 56 compounds of Tl, Pb or Bi, HSE06 without spin–orbit coupling missed the measured gap by 0.5 eV on average, and was usually too wide."}, "notes": ["The change that spin–orbit coupling makes to the gap is from HSE06 made self-consistent with it.", "In our tests on 16 gaps under 4 eV, HSE06 with the coupling was 0.2 eV narrower than measured on average, and it can be 1 eV narrower in an ionic crystal.", "Coordinates of k are in the reciprocal axes of the conventional cell."], "structure": {"cell": {"a": 3.96, "b": 7.894, "c": 14.75}, "sites": [["La", "2a", 0, 0, 0], ["Bi", "2a", 0, 0, 0.4808], ["Bi", "4e", 0.5, 0.244, 0.8206], ["O", "2b", 0.5, 0, 0.402], ["O", "2b", 0.5, 0, 0.9033], ["O", "4d", 0, 0.2422, 0.4016], ["Cl", "2a", 0, 0, 0.2208], ["Cl", "2a", 0, 0, 0.7275], ["Cl", "4e", 0.5, 0.244, 0.0776]], "relaxed_in": "r²SCAN", "starting_structure": "a calculated one, made by putting other elements into a structure from the Materials Project or the Crystallography Open Database and relaxing it with the learned potential PET-OMat"}, "values": {"band_gap_eV": 3.66, "gap_type": "indirect", "valence_top_at": "zone-boundary point k = (0.5, 0, 1)", "conduction_bottom_at": "zone-boundary point k = (0, 0, 1)", "least_direct_gap_eV": 3.7, "least_direct_gap_at": "zone-boundary point k = (0, 0, 1)", "band_gap_with_spin_orbit_eV": 3.22, "least_direct_gap_with_spin_orbit_eV": 3.27}, "ground_state": {"method": "r²SCAN", "program": "dft", "energy_above_hull_meV_per_atom": 5, "band_gap_eV": 3.09, "band_gap_with_spin_orbit_eV": 2.66, "magnetic_order": "none"}, "run_times": {"this_property": ["HSE06 single point with band energies, 2 runs (12 atoms, 32 k-points, bands at 2 k-points): 21 to 22 s each on 16 vCPUs (AMD EPYC).", "HSE06+SOC single point with band energies (12 atoms, 32 k-points, bands at 2 k-points): 2.7 min on 16 vCPUs (AMD EPYC).", "Together these used 55 vCPU-minutes."]}}